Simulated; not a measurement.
{"series": "on bare Co(0001): MCl₄ dissociates at its bond to Cl", "what_changes": "the central atom M", "about": "These values are gathered from the members' own records, and the series may have further members that aren't given here. A pair of members is compared in the methods that have both. The methods disagree on it if two put it in opposite orders, each by more than any stated margin, and it's otherwise too close to tell if one is within that margin. Signs are counted likewise. A percentage is null where the mean size is within the margin. Agreement between methods doesn't show that they're right.", "quantities": [{"quantity": "the barrier from the lowest earlier minimum on the surface to the saddle, in eV", "methods_and_checks": ["Plane-wave PAW DFT on slabs in the DFT code, with no zero-point terms. A learned potential proposed the structures, r²SCAN+rVV10 converged them, and any other method is a single point on those. This sort of step missed our check against measurements. Against 10 barriers from the gas to the dissociation of H₂, CH₄ and NH₃ on elemental metals, derived from experiments, r²SCAN+rVV10 was off by 0.34 eV on average (55% of their mean size), and too low in 9. Of 24 differences over 0.3 eV between those cases, r²SCAN+rVV10 had the right sign in 24, and was off by 0.26 eV (35%) on average. Most of the references are for a rigid face, where ours relaxes. That of H₂ on Ru is on the way in from the gas, where ours is a later saddle. No precursor was checked. The methods' agreement is therefore also counted without them."], "members": [{"member": "Hf", "r²SCAN+rVV10": 0.13, "rev-vdW-DF2": 0.1, "RPBE": 0.04}, {"member": "Si", "note": "Its own record lists a doubt.", "r²SCAN+rVV10": 0.44, "rev-vdW-DF2": 0.47, "RPBE": 0.99}, {"member": "Ti", "r²SCAN+rVV10": 0.19, "rev-vdW-DF2": 0.23, "RPBE": 0.24}], "agreement": {"margin": 0.03, "rev-vdW-DF2 against r²SCAN+rVV10": {"on_each_member's_sign": {"agree": 3, "disagree": 0}, "on_each_pair's_order": {"agree": 3, "disagree": 0}, "mean_difference": 0.0133, "mean_absolute_difference_as_percent_of_the_mean_size": 13.2, "mean_absolute_difference_in_changes_between_members_as_percent_of_their_mean_size": 22.6}, "RPBE against r²SCAN+rVV10": {"on_each_member's_sign": {"agree": 3, "disagree": 0}, "on_each_pair's_order": {"agree": 3, "disagree": 0}, "mean_difference": 0.17, "mean_absolute_difference_as_percent_of_the_mean_size": 90.8, "mean_absolute_difference_in_changes_between_members_as_percent_of_their_mean_size": 206.5}}}, {"quantity": "the largest rise on the whole way from the reactants to the products, any desorption included, in eV", "methods_and_checks": ["Plane-wave PAW DFT on slabs in the DFT code, with no zero-point terms. A learned potential proposed the structures, r²SCAN+rVV10 converged them, and any other method is a single point on those. This sort of step missed our check against measurements. Against 10 barriers from the gas to the dissociation of H₂, CH₄ and NH₃ on elemental metals, derived from experiments, r²SCAN+rVV10 was off by 0.34 eV on average (55% of their mean size), and too low in 9. Of 24 differences over 0.3 eV between those cases, r²SCAN+rVV10 had the right sign in 24, and was off by 0.26 eV (35%) on average. Most of the references are for a rigid face, where ours relaxes. That of H₂ on Ru is on the way in from the gas, where ours is a later saddle. No precursor was checked. The methods' agreement is therefore also counted without them."], "members": [{"member": "Hf", "r²SCAN+rVV10": 0.13, "rev-vdW-DF2": 0.1, "RPBE": 0.11}, {"member": "Si", "note": "Its own record lists a doubt.", "r²SCAN+rVV10": 0.44, "rev-vdW-DF2": 0.47, "RPBE": 1.42}, {"member": "Ti", "r²SCAN+rVV10": 0.19, "rev-vdW-DF2": 0.23, "RPBE": 0.24}], "agreement": {"margin": 0.03, "rev-vdW-DF2 against r²SCAN+rVV10": {"on_each_member's_sign": {"agree": 3, "disagree": 0}, "on_each_pair's_order": {"agree": 3, "disagree": 0}, "mean_difference": 0.0133, "mean_absolute_difference_as_percent_of_the_mean_size": 13.2, "mean_absolute_difference_in_changes_between_members_as_percent_of_their_mean_size": 22.6}, "RPBE against r²SCAN+rVV10": {"on_each_member's_sign": {"agree": 3, "disagree": 0}, "on_each_pair's_order": {"agree": 3, "disagree": 0}, "mean_difference": 0.337, "mean_absolute_difference_as_percent_of_the_mean_size": 138.2, "mean_absolute_difference_in_changes_between_members_as_percent_of_their_mean_size": 322.6}}}, {"quantity": "the saddle's energy from the gas, in eV", "methods_and_checks": ["Plane-wave PAW DFT on slabs in the DFT code, with no zero-point terms. A learned potential proposed the structures, r²SCAN+rVV10 converged them, and any other method is a single point on those. This sort of step missed our check against measurements. Against 10 barriers from the gas to the dissociation of H₂, CH₄ and NH₃ on elemental metals, derived from experiments, r²SCAN+rVV10 was off by 0.34 eV on average (55% of their mean size), and too low in 9. Of 24 differences over 0.3 eV between those cases, r²SCAN+rVV10 had the right sign in 24, and was off by 0.26 eV (35%) on average. Most of the references are for a rigid face, where ours relaxes. That of H₂ on Ru is on the way in from the gas, where ours is a later saddle. No precursor was checked. The methods' agreement is therefore also counted without them."], "members": [{"member": "Hf", "r²SCAN+rVV10": -2.07, "rev-vdW-DF2": -1.75, "RPBE": 0.05}, {"member": "Si", "note": "Its own record lists a doubt.", "r²SCAN+rVV10": -0.1, "rev-vdW-DF2": 0.06, "RPBE": 1.42}, {"member": "Ti", "r²SCAN+rVV10": -2.5, "rev-vdW-DF2": -2.12, "RPBE": -0.14}], "agreement": {"margin": 0.03, "rev-vdW-DF2 against r²SCAN+rVV10": {"on_each_member's_sign": {"agree": 2, "disagree": 1}, "on_each_pair's_order": {"agree": 3, "disagree": 0}, "mean_difference": 0.287, "mean_absolute_difference_as_percent_of_the_mean_size": 18.4, "mean_absolute_difference_in_changes_between_members_as_percent_of_their_mean_size": 9.2}, "RPBE against r²SCAN+rVV10": {"on_each_member's_sign": {"agree": 1, "disagree": 2}, "on_each_pair's_order": {"agree": 3, "disagree": 0}, "mean_difference": 2.0, "mean_absolute_difference_as_percent_of_the_mean_size": 128.5, "mean_absolute_difference_in_changes_between_members_as_percent_of_their_mean_size": 35.0}}}, {"quantity": "the adsorption energy, in eV", "methods_and_checks": ["Plane-wave PAW DFT on slabs in the DFT code, with no zero-point terms. A learned potential proposed the structures, r²SCAN+rVV10 converged them, and any other method is a single point on those. This sort of step missed our check against measurements. Against 10 barriers from the gas to the dissociation of H₂, CH₄ and NH₃ on elemental metals, derived from experiments, r²SCAN+rVV10 was off by 0.34 eV on average (55% of their mean size), and too low in 9. Of 24 differences over 0.3 eV between those cases, r²SCAN+rVV10 had the right sign in 24, and was off by 0.26 eV (35%) on average. Most of the references are for a rigid face, where ours relaxes. That of H₂ on Ru is on the way in from the gas, where ours is a later saddle. No precursor was checked. The methods' agreement is therefore also counted without them."], "members": [{"member": "Hf", "r²SCAN+rVV10": -2.19, "rev-vdW-DF2": -1.85, "RPBE": 0.11}, {"member": "Si", "note": "Its own record lists a doubt.", "r²SCAN+rVV10": -0.54, "rev-vdW-DF2": -0.41, "RPBE": 0.43}, {"member": "Ti", "r²SCAN+rVV10": -2.69, "rev-vdW-DF2": -2.35, "RPBE": -0.38}], "agreement": {"margin": 0.03, "rev-vdW-DF2 against r²SCAN+rVV10": {"on_each_member's_sign": {"agree": 3, "disagree": 0}, "on_each_pair's_order": {"agree": 3, "disagree": 0}, "mean_difference": 0.27, "mean_absolute_difference_as_percent_of_the_mean_size": 14.9, "mean_absolute_difference_in_changes_between_members_as_percent_of_their_mean_size": 9.8}, "RPBE against r²SCAN+rVV10": {"on_each_member's_sign": {"agree": 1, "disagree": 2}, "on_each_pair's_order": {"agree": 3, "disagree": 0}, "mean_difference": 1.86, "mean_absolute_difference_as_percent_of_the_mean_size": 103.0, "mean_absolute_difference_in_changes_between_members_as_percent_of_their_mean_size": 62.3}}}, {"quantity": "the reaction energy, in eV", "methods_and_checks": ["Plane-wave PAW DFT on slabs in the DFT code, with no zero-point terms. A learned potential proposed the structures, r²SCAN+rVV10 converged them, and any other method is a single point on those. This sort of step missed our check against measurements. Against 10 barriers from the gas to the dissociation of H₂, CH₄ and NH₃ on elemental metals, derived from experiments, r²SCAN+rVV10 was off by 0.34 eV on average (55% of their mean size), and too low in 9. Of 24 differences over 0.3 eV between those cases, r²SCAN+rVV10 had the right sign in 24, and was off by 0.26 eV (35%) on average. Most of the references are for a rigid face, where ours relaxes. That of H₂ on Ru is on the way in from the gas, where ours is a later saddle. No precursor was checked. The methods' agreement is therefore also counted without them."], "members": [{"member": "Hf", "r²SCAN+rVV10": -2.23, "rev-vdW-DF2": -1.85, "RPBE": -0.13}, {"member": "Si", "note": "Its own record lists a doubt.", "r²SCAN+rVV10": -2.43, "rev-vdW-DF2": -2.13, "RPBE": -0.57}, {"member": "Ti", "r²SCAN+rVV10": -2.75, "rev-vdW-DF2": -2.35, "RPBE": -0.56}], "agreement": {"margin": 0.03, "rev-vdW-DF2 against r²SCAN+rVV10": {"on_each_member's_sign": {"agree": 3, "disagree": 0}, "on_each_pair's_order": {"agree": 3, "disagree": 0}, "mean_difference": 0.36, "mean_absolute_difference_as_percent_of_the_mean_size": 14.6, "mean_absolute_difference_in_changes_between_members_as_percent_of_their_mean_size": 19.2}, "RPBE against r²SCAN+rVV10": {"on_each_member's_sign": {"agree": 3, "disagree": 0}, "on_each_pair's_order": {"agree": 2, "disagree": 0, "too_close_to_tell": 1}, "mean_difference": 2.05, "mean_absolute_difference_as_percent_of_the_mean_size": 83.0, "mean_absolute_difference_in_changes_between_members_as_percent_of_their_mean_size": 63.5}}}]}